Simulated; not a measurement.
{"step": "MoOCl4* → MoOCl3* + Cl*", "face": "Mo₃Si(110)", "about": "Part of a network of reactions for the thermal atomic layer deposition of Mo3Si on itself. The slab was cut from the crystal at rev-vdW-DF2's lattice (a = 4.891 Å), and is 6.7 Å thick, with its lowest 44% of atoms held and Si outermost. In rev-vdW-DF2 it had the lowest surface energy of 15 endings of 5 low-index faces that aren't polar, each in its smallest cell, at chemical potentials midway between those of the film's equilibria with its two neighbouring solids. In rev-vdW-DF2's tests of this slab with Cl, CO and an adatom, a finer k-mesh than the energies' moved an energy of adsorption by up to 0.008 eV (0.5%), a wider cell (where the site was the same) by 0.005 eV (0.3%), and more held layers by 0.05 eV (3.1%), where the percentages are of those energies' mean size.", "method": "Plane-wave PAW DFT in our DFT code. rev-vdW-DF2 made the structures and vibrations, from starts that learned potentials proposed, and r²SCAN+rVV10, optB88-vdW and RPBE are single points on those structures. optB88-vdW is close kin to rev-vdW-DF2, so their agreement shows little, and RPBE has no dispersion, so it binds large fragments too weakly. A star marks what is adsorbed. Each fragment is alone in its cell on a clean face, where a film that grows is crowded and rough. Energies are electronic, with no zero-point energy unless they say so. The slab is Mo48Si24, with its lowest 32 atoms held, in a cell of 1.35 nm² by 25 Å, with a dipole correction. Its k-mesh is 2×2 shifted for structures and 3×3 shifted for energies, which are extrapolated from a Gaussian smearing of 0.2 eV. Each energy had a search for lower electronic states. rev-vdW-DF2's also tested for a magnet, and the other methods have spin only where it found one. Wavenumbers are with the slab held still, so by the reduced mass the stretch of a bond to one of its atoms is too low, by up to about half where that atom is much the lighter. Reactants and products are each at their lowest found, and apart, from runs that aren't among those timed here. For a metal complex that any cycle doses, a whole silane, H2, O2, O3 and N2O, that is only among the forms in which it lands from the gas. Free molecules and solids were relaxed in rev-vdW-DF2 too, in cells and meshes of their own, and each method has one cutoff for them and the slab. Atoms count as bonded within 1.22 times the sum of their covalent radii plus 0.1 Å, and hollows of different stacking aren't told apart.", "search": "The learned potential PET-MAD began 18 scans and 40 guesses with the bonds half made, and refined the lowest, which it also tried at 24 other places. Another learned potential climbed from 32 copies of the lowest tops. DFT tried 2 of the lowest paths, and a lower one may exist. Moves between sites and conformers are taken to be faster than the step. One calculator jumped between all these structures, which is the likely cause of any warning on its trajectory's energy.", "known_errors": ["Against 15 barriers of small molecules on Ru, Rh, Ir and NiAl, derived from measurements (three are those of functionals that match molecular beams, one of them RPBE), the mean absolute error was 0.41 eV (46% of the mean size) in rev-vdW-DF2, 0.50 (55%) in r²SCAN+rVV10, 0.35 (39%) in optB88-vdW and 0.16 (18%) in RPBE. On average rev-vdW-DF2 put the 7 from the gas 0.56 eV (77%) too low, the 5 splittings on the surface 0.29 eV (31%) too low and the 3 recombinations 0.28 eV (22%) too high. In rev-vdW-DF2, 29 differences between them of over 0.2 eV (0.87 on average) were 58% off, and 86% had the right sign. So rev-vdW-DF2 missed our pass mark (0.2 eV and 25%, with differences under 50% off and 85% right in sign). RPBE met it. Trends between faces are barely tested. No measured case had a halogen, a precursor or a large ligand, or was on Mo or a silicide.", "In all 26 whole reactions that were checked against tabulated enthalpies (of metal halides, carbonyls and RuO₄), all four methods put the way from the gaseous precursor to the film too far uphill, by a mean 1.6 to 1.9 eV a molecule (47% to 57% of the mean size). Their spread doesn't show this error, and how it's shared among the steps is unknown.", "A random 162 steps were searched again on PET-MAD alone, about three times as hard and from another seed. In rev-vdW-DF2 its top was over 0.1 eV lower (about 14% of a typical barrier) in 24, and that much higher in 11. Only 10 of the lower ones were converged saddles that lead to the products, and those were at most 0.5 eV lower.", "As a test of the program alone, VASP made r²SCAN+rVV10 single points on the same structures for 1099 steps of smaller fragments without spin. Its barriers differed from our DFT code's by a mean 0.004 eV (0.6% of their mean size), and by at most 0.03."], "outcome": "The top is a saddle that was converged on DFT's forces, with a negative curvature along its mode. DFT relaxations from its two sides gave the structures before and after it. Those could stop at 0.05 eV/Å, so either may be a shelf and no true minimum.", "top_above_the_reactants_eV": {"rev-vdW-DF2": 0.08, "r²SCAN+rVV10": 0.06, "optB88-vdW": 0.05, "RPBE": 0.01, "range": "0.07 eV, of values near zero (0.03 eV without RPBE)"}, "top_above_the_free_molecule_eV": {"rev-vdW-DF2": -3.41, "r²SCAN+rVV10": -3.62, "optB88-vdW": -3.44, "RPBE": -1.62, "range": "2.00 eV, 66% of their mean size (0.21 eV without RPBE)", "signs": "agree"}, "reaction_energy_eV": {"rev-vdW-DF2": -0.45, "r²SCAN+rVV10": -0.44, "optB88-vdW": -0.39, "RPBE": -0.2, "range": "0.25 eV, 68% of their mean size (0.06 eV without RPBE)", "signs": "agree"}, "rates": {"about": "By transition-state theory, at kT/h over the highest in free energy of the top and the two sides, with no tunnelling, diffusion or count of equivalent paths. Where two fragments meet, a constant is per site, and is to be multiplied by both coverages. The adsorbate's atoms vibrate harmonically on a rigid slab, with imaginary modes and those under 50 cm⁻¹ raised to that, which understates the entropy of what is loosely bound.", "°C": [200, 300, 400], "forward": {"rev-vdW-DF2_zero_point_change_to_the_top_eV": -0.01, "rev-vdW-DF2_prefactor_over_the_top_at_300_°C_per_s": "3.6e+12", "log10_rate_constant_per_s": {"rev-vdW-DF2": [11.8, 11.9, 12.0], "r²SCAN+rVV10": [12.0, 12.1, 12.2], "optB88-vdW": [12.0, 12.1, 12.2], "RPBE": [12.5, 12.5, 12.5], "range": [0.7, 0.6, 0.5], "range_without_RPBE": [0.2, 0.2, 0.2]}}, "backward": {"rev-vdW-DF2_zero_point_change_to_the_top_eV": 0.0, "rev-vdW-DF2_prefactor_over_the_top_at_300_°C_per_s": "2.9e+12", "log10_rate_constant_per_s": {"rev-vdW-DF2": [6.8, 7.8, 8.5], "r²SCAN+rVV10": [7.2, 8.1, 8.8], "optB88-vdW": [7.7, 8.5, 9.1], "RPBE": [10.3, 10.6, 10.9], "range": [3.5, 2.8, 2.4], "range_without_RPBE": [0.9, 0.7, 0.6]}}, "from_the_gas": {"about": "Of an ideal gas that is trapped at every collision, and then either leaves or takes this step, on 15 sites a nm².", "collisions_per_site_and_s_at_10_Pa": [5100.0, 4600.0, 4300.0], "log10_chance_per_collision": {"rev-vdW-DF2": [0.0, 0.0, 0.0], "r²SCAN+rVV10": [0.0, 0.0, 0.0], "optB88-vdW": [0.0, 0.0, 0.0], "RPBE": [0.0, 0.0, 0.0], "range": [0.0, 0.0, 0.0], "range_without_RPBE": [0.0, 0.0, 0.0]}}}, "in_rev-vdW-DF2": {"apart": {"MoOCl4*": "Mo to 2 Mo and 1 Si; Cl to 1 Mo (×2); Cl to 1 Si; O to 1 Mo and 1 Si", "MoOCl3*": "Mo to 4 Mo and 2 Si; Cl to 1 Mo (×2); Cl to 1 Si; O to 2 Mo and 1 Si", "Cl*": "Cl to 1 Mo and 1 Si"}, "along_the_path": {"before": {"eV_against_the_top_on_the_structures_mesh": -0.08, "parting_Mo1–Cl3_Å": 2.63, "bonded": "Mo to 2 Mo and 1 Si; Cl to 1 Mo (×2); Cl to 1 Si; O to 1 Mo and 1 Si"}, "top": {"eV_against_the_top_on_the_structures_mesh": 0.0, "parting_Mo1–Cl3_Å": 3.22, "bonded": "Mo to 2 Mo and 1 Si; Cl to 1 Mo (×2); Cl to 1 Si; O to 1 Mo and 1 Si"}, "after": {"eV_against_the_top_on_the_structures_mesh": -0.29, "parting_Mo1–Cl3_Å": 4.21, "bonded": "Mo to 3 Mo and 1 Si; Cl to 1 Mo (×2); Cl to 1 Mo and 1 Si; O to 1 Mo and 1 Si"}}, "at_the_top": {"bonds_to_the_slab_Å": {"Mo1–Si(s)": [2.47], "Mo1–Mo(s)": [2.53, 3.22], "Cl2–Mo(s)": [2.56], "Cl3–Si(s)": [2.13], "Cl4–Mo(s)": [2.48], "O6–Si(s)": [1.7], "O6–Mo(s)": [2.16]}, "own_bonds_Å": {"Mo1–Cl2": 2.44, "Mo1–Cl4": 2.45, "Mo1–Cl5": 2.34, "Mo1–O6": 2.11}, "bader_charge_e": -2.29, "bader_charges_e": {"Mo1": 1.25, "Cl2": -0.53, "Cl3": -0.7, "Cl4": -0.49, "Cl5": -0.49, "O6": -1.33}, "work_function_eV": {"clean": 4.7, "with_it": 5.58}, "d_band_centre_of_the_bonded_atoms_when_clean_eV": -0.28, "largest_move_of_a_slab_atom_Å": 0.21, "wavenumbers_cm-1": "56i 66 70 81 104 115 131 158 173 199 241 263 283 296 319 347 405 561", "structure_Å": "Mo1 0.00 0.00 1.66; Cl2 -1.03 2.16 2.11; Cl3 -3.13 -0.53 2.19; Cl4 2.39 -0.43 1.96; Cl5 -0.16 -0.61 3.91; O6 0.08 -2.03 1.11; Mo(s) -0.59 -0.93 -0.62; Mo(s) -1.36 2.05 -0.43; Si(s) 1.09 1.42 -0.04; Si(s) -2.99 -0.14 0.10; Mo(s) 2.66 -0.62 -0.49; Si(s) 1.06 -2.95 0.05"}}, "run_times": ["a search for a fragment's poses with the learned potential PET-MAD (78 atoms): 909 s on 16 vCPUs (AMD EPYC).", "a search for a step's saddles with the learned potential PET-MAD (78 atoms): 491 s on 16 vCPUs (AMD EPYC).", "rev-vdW-DF2 search for a saddle and its ends in our DFT code, with the learned potential PET-MAD choosing the steps (78 atoms): 918 s on 16 vCPUs (AMD EPYC).", "rev-vdW-DF2 relaxation of a slab in our DFT code (72 atoms): 31 s on 16 vCPUs (AMD EPYC).", "rev-vdW-DF2 single point on a slab in our DFT code, with a search for lower electronic states, 3 runs (72 to 78 atoms): 15 to 386 s each on 16 vCPUs (AMD EPYC).", "r²SCAN+rVV10 single point on a slab in our DFT code, with a search for lower electronic states, 2 runs (72 to 78 atoms): 108 to 241 s each on 16 vCPUs (AMD EPYC).", "optB88-vdW single point on a slab in our DFT code, with a search for lower electronic states, 2 runs (72 to 78 atoms): 43 to 83 s each on 16 vCPUs (AMD EPYC).", "RPBE single point on a slab in our DFT code, with a search for lower electronic states, 2 runs (72 to 78 atoms): 35 to 66 s each on 16 vCPUs (AMD EPYC).", "searches for saddles and their ends with a learned potential, and not DFT (78 atoms): 23 s on one shared H100.", "rev-vdW-DF2 force constants of an adsorbate by finite differences in our DFT code (78 atoms): 626 s on 16 vCPUs (AMD EPYC)."]}